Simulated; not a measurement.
{"fragment": "SiCl2I", "formula": "SiCl2I", "face": "C54-TiSi₂(111)", "about": "Part of a network of reactions for the thermal atomic layer deposition of TiSi2 on itself. The slab was cut from the crystal at rev-vdW-DF2's lattice (a = 4.805, b = 8.267, c = 8.541 Å), and is 6.9 Å thick, with its lowest 42% of atoms held and Si outermost. In rev-vdW-DF2 it had the lowest surface energy of 26 endings of 9 low-index faces that aren't polar, each in its smallest cell, at chemical potentials midway between those of the film's equilibria with its two neighbouring solids. In rev-vdW-DF2's tests of this slab with Cl, CO and an adatom, a finer k-mesh than the energies' moved an energy of adsorption by up to 0.01 eV (1.1%), a wider cell (where the site was the same) by 0.006 eV (0.5%), and more held layers by 0.04 eV (3.5%), where the percentages are of those energies' mean size. The film is taken to be this form of the crystal, though it may grow in another, or be amorphous.", "method": "Plane-wave PAW DFT. rev-vdW-DF2 made the structures and vibrations, from starts that learned potentials proposed, and r²SCAN+rVV10, optB88-vdW and RPBE are single points on those structures. optB88-vdW is close kin to rev-vdW-DF2, so their agreement shows little, and RPBE has no dispersion, so it binds large fragments too weakly. A star marks what is adsorbed. Each fragment is alone in its cell on a clean face, where a film that grows is crowded and rough. Energies are electronic, with no zero-point energy unless they say so. The slab is Ti24Si48, with its lowest 30 atoms held, in a cell of 1.36 nm² by 22.5 Å, with a dipole correction. Its k-mesh is 2×2 shifted for structures and 3×3 for energies, which are extrapolated from a Gaussian smearing of 0.2 eV. Each energy had a search for lower electronic states. rev-vdW-DF2's also tested for a magnet, and the other methods have spin only where it found one. Free molecules and solids were relaxed in rev-vdW-DF2 too, in cells and meshes of their own, and each method has one cutoff for them and the slab. Atoms count as bonded within 1.22 times the sum of their covalent radii plus 0.1 Å, and hollows of different stacking aren't told apart. Wavenumbers are with the slab held still, so by the reduced mass the stretch of a bond to one of its atoms is too low, by up to about half where that atom is much the lighter.", "search": "The learned potential PET-MAD relaxed 112 starts, which were made by docking it at random sites. It then tried 64 changes to the lowest. Another learned potential relaxed 144 more starts. DFT relaxed 5 of the proposed structures.", "known_errors": ["Against 9 binding energies of H, O and small molecules on Ru, Rh and Ir, derived from measurements, the mean absolute error was 0.33 eV (29% of the mean size) in rev-vdW-DF2, 0.49 (43%) in r²SCAN+rVV10, 0.33 (29%) in optB88-vdW and 0.29 (25%) in RPBE. In rev-vdW-DF2, all of them were too strong. RPBE's error is mostly that of NH₃ and two alkanes, which it binds too weakly or not at all. In rev-vdW-DF2, 7 differences between them of over 0.2 eV (0.61 on average) were 25% off, and 100% had the right sign. So rev-vdW-DF2 missed our pass mark (0.2 eV and 25%, with differences under 50% off and 85% right in sign). Trends between faces are barely tested. No measured case had a halogen, a precursor or a large ligand, or was on Mo or a compound.", "A random 75 early fragments were searched again, about three times as hard and from another seed. In rev-vdW-DF2 that found a state over 0.1 eV lower (3% of a mean formation energy) in 6 of them, by at most 0.8 eV. The larger ones among them had had about 50 to 65 starts on PET-MAD, where later ones have 112."], "first_starts_that_became_something_else_on_PET-MAD": {"SiCl2* + I*": 14, "SiClI* + Cl*": 1}, "formation_energy_eV": {"reaction": "2 HCl(g) + SiH4(g) + HI(g) → SiCl2I* + 3.5 H2(g)", "rev-vdW-DF2": -3.33, "r²SCAN+rVV10": -3.31, "optB88-vdW": -3.4, "RPBE": -2.13, "range": "1.27 eV, 42% of their mean size (0.09 eV without RPBE)", "signs": "agree"}, "in_rev-vdW-DF2": {"bonded": "Si to 1 Si and 1 Ti; I to 1 Si", "bonds_to_the_slab_Å": {"Si2–Ti(s)": [2.57], "Si2–Si(s)": [2.81], "I4–Si(s)": [2.95]}, "own_bonds_Å": {"Cl1–Si2": 2.11, "Si2–Cl3": 2.12, "Si2–I4": 2.65}, "bader_charge_e": -0.49, "bader_charges_e": {"Cl1": -0.74, "Si2": 1.35, "Cl3": -0.74, "I4": -0.37}, "work_function_eV": {"clean": 4.68, "with_it": 5.17}, "d_band_centre_of_the_bonded_atoms_when_clean_eV": 1.13, "largest_move_of_a_slab_atom_Å": 0.15, "wavenumbers_cm-1": "19 32 36 69 101 110 124 127 204 266 446 465", "poses_and_their_eV_above_it_on_the_structures_mesh": [["Si to 1 Si and 1 Ti; I to 1 Si", 0.0], ["Si to 1 Si and 1 Ti; I to 1 Si", 0.03], ["Si to 1 Si and 1 Ti", 0.06]], "structure_Å": "Cl1 0.00 0.00 2.55; Si2 -0.32 1.86 1.59; Cl3 -1.91 2.69 2.71; I4 1.64 3.25 2.71; Ti(s) -0.49 2.19 -0.95; Si(s) -2.15 0.49 -0.04; Si(s) 0.81 4.27 0.06"}, "run_times": ["a search for a fragment's poses with the learned potential PET-MAD (76 atoms): 364 s on 16 vCPUs (AMD EPYC).", "relaxations with a learned potential, and not DFT (76 atoms): 14 s on one shared H100.", "rev-vdW-DF2 relaxation of a slab, 6 runs (72 to 76 atoms): 25 to 110 s each on 16 vCPUs (AMD EPYC, Intel Xeon).", "rev-vdW-DF2 single point on a slab, with a search for lower electronic states, 3 runs (72 to 76 atoms): 15 to 319 s each on 16 vCPUs (AMD EPYC).", "r²SCAN+rVV10 single point on a slab, with a search for lower electronic states, 2 runs (72 to 76 atoms): 68 to 117 s each on 16 vCPUs (AMD EPYC).", "optB88-vdW single point on a slab, with a search for lower electronic states, 2 runs (72 to 76 atoms): 23 to 37 s each on 16 vCPUs (AMD EPYC).", "RPBE single point on a slab, with a search for lower electronic states, 2 runs (72 to 76 atoms): 31 to 42 s each on 16 vCPUs (AMD EPYC).", "rev-vdW-DF2 force constants of an adsorbate by finite differences in the DFT code (76 atoms): 318 s on 16 vCPUs (AMD EPYC)."]}